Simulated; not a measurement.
{"formula": "SrO", "space_group": "Fm-3m", "property": "point defect", "of": {"defect": "O vacancy"}, "method": {"name": "DD-RSH-CAM supercell at one k-point, with the atoms held where r²SCAN left them after a search in PBEsol, and corrected for its size", "program": "VASP 6.6.1, with our DFT code for the band gap and the permittivities, and pydefect 0.10.1 for the correction", "known_error": "Seven anion vacancies' levels were 0.2 eV from measured ones on average."}, "notes": ["Charges from +2 to 0 were calculated, in a supercell of 54 atoms whose images lie 10.9 Å apart. There, at one mean-value k-point, away from Γ, VASP relaxed five defect structures with PBEsol, and then, with r²SCAN, the best at each charge that the defect held. A relaxation stops, often at its first step in the second functional, once it is predicted to gain under 4 meV more in the first or 8 meV in the second, and that gain is counted. One that runs out of steps may have up to 50 meV left. The size correction (after Kumagai and Oba) uses a static permittivity of 17.0.", "In our tests on nine oxides of Zn, Cd or main-group metals, DD-RSH-CAM's gap was always wider than the measured one, by 0.7 eV on average. So this gap may be too wide, and levels may lie nearer one edge or both than is given.", "The remaining notes are on the crystal's structure and ground state.", "The gap in r²SCAN is typically 20 to 30% too narrow, by our tests."], "caution": "Some of these results are doubtful; see the notes after them.", "structure": {"cell": {"a": 5.16}, "sites": [["Sr", "4a", 0, 0, 0], ["O", "4b", 0.5, 0.5, 0.5]], "relaxed_in": "r²SCAN", "starting_structure": "a measured one from the Crystallography Open Database"}, "values": {"host_band_gap_eV": 6.39, "stable_charges": [2, 1, 0], "further_charges_may_be_stable": true, "transition_levels": [{"charges": "+2/+1", "above_valence_band_eV": 3.14, "below_conduction_band_eV": 3.25}, {"charges": "+1/0", "above_valence_band_eV": 4.85, "below_conduction_band_eV": 1.54}]}, "ground_state": {"method": "r²SCAN", "program": "our DFT code", "energy_above_hull_meV_per_atom": 0, "magnetic_order": "none"}, "notes_on_the_results": {"notes": ["VASP then ran DD-RSH-CAM on three of the defect's structures and on the perfect cell, with the atoms held. Those are the states that were stable in r²SCAN or might become so, and the hybrid hasn't tested any other charge. The valence-band top is the perfect cell's highest level, moved by r²SCAN's step from its k-point to the true top, and the gap of 6.4 eV is DD-RSH-CAM's by our DFT code. DD-RSH-CAM's share of exact exchange falls from 100% at short range to 28% at long range, which is the inverse of the crystal's electronic permittivity, and is half way between at 0.3 Å.", "As the Fermi level rises through the gap, the defect's charge goes from +2 to +1, then 0. (+2/+1) lies 3.14 eV above the valence-band top and 3.25 eV below the conduction-band bottom. (+1/0) lies 4.85 eV above the valence-band top and 1.54 eV below the conduction-band bottom. No negative state was found to be stable in the gap.", "Counting from the valence-band top, the study from r²SCAN's energies, in HSE06's gap of 4.8 eV, has (+2/+1) at 2.20 eV; (+1/0) at 3.94 eV. That puts (+2/+1) 2.60 eV and (+1/0) 0.86 eV below HSE06's conduction-band bottom.", "At a charge of +2, its 6 nearest Sr (at first 2.58 Å away) move about 0.2 Å outwards. At a charge of +1, with one unpaired electron and 66% of the atoms' spin on six Sr, its 6 nearest Sr (at first 2.58 Å away) move about 0.1 Å outwards. At a charge of 0, its 6 nearest Sr (at first 2.58 Å away) move about 0.05 Å outwards.", "No run was made at a negative charge, since the search stops where PBEsol shows no level of the defect's own for more electrons, so such a state isn't ruled out.", "The remaining notes are on the crystal's structure and ground state.", "Learned potentials relaxed some other structures of this formula and put them higher, and DFT didn't calculate them, so one may still be lower."]}, "run_times": {"this_property": ["Our DFT code, r²SCAN DFPT permittivity and Born charges with their ground state (2 atoms, 7×7×7 k-mesh, 7×7×7 k-mesh for the density and further k-points of its own for the field's response): 2 s on 4 vCPUs (AMD EPYC).", "Our DFT code, RPA@r²SCAN dielectric matrix at one q-point with its ground state (2 atoms, 16 k-points, 308 empty bands, 150 eV screening cutoff): 1 s on 4 vCPUs (AMD EPYC).", "Our DFT code, DD-RSH-CAM single point (2 atoms, 5×5×5 k-mesh): 3 s on 16 vCPUs (AMD EPYC).", "Our DFT code, DD-RSH-CAM's screened stand-in single point with band energies (2 atoms, 5×5×5 k-mesh, bands at 2 k-points): 4 s on 16 vCPUs (AMD EPYC).", "Our DFT code, r²SCAN single point (2 atoms, 7×7×7 k-mesh): 2 s on 4 vCPUs (AMD EPYC).", "Our DFT code, HSE06 single point with band energies (2 atoms, 5×5×5 k-mesh, bands at 2 k-points): 4 s on 16 vCPUs (AMD EPYC).", "Our DFT code, r²SCAN single point with band energies (2 atoms, 8×8×8 k-mesh, bands at 4 k-points): 2 s on 4 vCPUs (AMD EPYC).", "Our DFT code, r²SCAN DFPT Γ-point phonons, permittivity and Born charges with their ground state (2 atoms, 7×7×7 k-mesh, 7×7×7 k-mesh for the density and further k-points of its own for the field's response): 7 s on 4 vCPUs (AMD EPYC).", "pydefect, finite-size charge corrections, 7 runs: 2 s each on 4 vCPUs (Intel Xeon), summing to 14 s.", "Its runs, timed or not, include those on the perfect crystal, and the semilocal search for the defect's structures."]}}